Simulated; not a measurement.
{"property": "adsorption energy", "adsorbate": "Al(NMe2)3", "adsorbate_name": "tris(dimethylamido)aluminium", "adsorbate_formula": "C6H18AlN3", "surface": "Ru(0001), with a quarter layer of O in hcp hollows (2×2)", "series": ["Adsorption of compounds of Al on Ru(0001), with a quarter layer of O in hcp hollows (2×2), changing the ligands", "Adsorption of Al(NMe2)3 on the metals, nitrides and oxides that meet in selective deposition, changing the surface", "Adsorption of Al(NMe2)3 on Ru(0001), changing how the surface is ended"], "definition": "The energy of the slab with one adsorbate, less those of the relaxed clean slab and the free adsorbate, so that a negative one means binding. It has no zero-point, thermal or spin–orbit term.", "method": "Plane-wave PAW DFT, with a dipole correction and Gaussian smearing of 0.2 eV, extrapolated to none. r²SCAN+rVV10 relaxed the slabs at a cutoff of 570 eV with a shifted 2×2 mesh, and their energies are single points with a shifted 3×3 mesh. rev-vdW-DF2 and vdW-DF2 each relaxed the lowest structure and its references again, with no search of its own (so a looser form may be lower in it) and with the slab scaled to its own lattice, at 510 eV (570 for vdW-DF2). The free adsorbate is in a box, at Γ with 0.01 eV of smearing, relaxed from a conformer that the learned potential OrbMol chose. The DFT code's cutoffs are the middle of a smooth edge, and its single points have its search for lower electronic states. The slab's runs have no spin.", "slab": "The slab was cut from the bulk crystal, with 4 atomic layers. The lowest 2 are held at the bulk's places. Its cell has 64 Ru and 4 O, and one adsorbate on one side, which is 0.99 per nm².", "search": "The learned potential PET-MAD with D3 and another learned potential proposed poses from 240 starts and 48 further moves. DFT took a few steps in 10 trials, and went on to relax 2. The search was for the whole molecule, and didn't look for its reactions, whose products may lie much lower. Starts were put in contact, so a barrier may lie between the gas and a structure here.", "known_errors": "This sort of face wasn't checked against measurements. On others r²SCAN+rVV10 mostly bound small adsorbates too strongly, with mean errors of 23% for atoms, radicals and CO on bare metals, 31% for other molecules there and 41% on bare conducting compounds. Against the RPA on its own structures, on Cu, Ru, Mo and TiN, r²SCAN+rVV10 bound molecules more strongly by 0.42 eV on average (44%, in 38 cases), and atoms and radicals by 0.45 eV (12%, in 17). rev-vdW-DF2 did so by 21% and 13%. In 70 random cases, two searches that were at least as thorough as this one differed by over 0.05 eV in five (by up to 1.2 eV, or about 50%), and in a sixth only one of them found a minimum with the molecule whole. So a lower structure is missed in a few per cent or more. In 25 cases, 1.3 to 2 times the area moved the energy by 0.02 eV on average (1%), and 0.19 at most. On ten metallic faces two more held layers moved CO's and O's energies by 0.06 eV on average (2%), and by 0.13 at most.", "notes": ["The energies count from a single molecule, but its vapour can be largely dimers or larger clusters, from which it would bind less strongly."], "adsorption_energy_eV": {"r²SCAN+rVV10": -3.31, "rev-vdW-DF2": -2.89, "vdW-DF2": -2.24}, "agreement": "The 3 functionals agree on the sign. They span 1.07 eV, or 32% of r²SCAN+rVV10's value.", "log10_of_the_desorption_rate_per_s": {"about": "Only an estimate, which takes the binding energy for the barrier. Its prefactor of 1e16 per second is assumed, and could be off by two or three powers of ten. Each 0.1 eV of error in the energy is about another, and r²SCAN+rVV10 mostly binds too strongly, so the true rate is probably higher, and may lie outside the range. A reaction may come first.", "150 °C": {"r²SCAN+rVV10": -23, "range_over_the_functionals": [-23, -11]}, "300 °C": {"r²SCAN+rVV10": -13, "range_over_the_functionals": [-13, -4]}}, "in_r²SCAN+rVV10": {"geometry": {"about": "A bond here is a distance within 0.4 Å of the sum of two covalent radii, or 0.3 Å with H.", "binding": "Its Al is bonded to 1 O of the surface; 3 of its H are each bonded to 1 Ru of the surface.", "bonds_to_the_surface": {"adsorbate Al (which had bonds to 3 N) to surface O (which had bonds to 3 Ru)": {"ang": [1.81], "bond_index_ICOBI": [0.51]}, "adsorbate H (which had bonds to 1 C) to surface Ru": {"ang": [1.92, 1.92, 1.92], "bond_index_ICOBI": [0.12, 0.12, 0.12]}}, "height_of_its_lowest_C_over_the_outermost_O_ang": 1.72, "its_most_changed_bonds_free_and_adsorbed_ang": {"C–H": [[1.1, 1.19], [1.1, 1.189], [1.1, 1.189], [1.1, 1.104]], "Al–N": [[1.777, 1.842], [1.777, 1.842], [1.777, 1.842]], "C–N": [[1.447, 1.4], [1.447, 1.4], [1.447, 1.401], [1.447, 1.452]]}, "angles_free_and_adsorbed_deg": {"at its bonded Al": [[120.0, 120.0, 120.0], [114.6, 114.7, 114.7]]}, "largest_move_in_the_slab_but_for_H_ang": {"O": 0.11}, "shortest_distance_to_its_periodic_images_ang": 4.28}, "parts_of_the_energy_eV": {"straining_the_slab": 0.17, "straining_the_adsorbate": 1.11, "between_its_periodic_images_without_the_slab": -0.03, "joining_the_two_in_those_shapes": -4.56}, "rVV10's_term_within_the_whole_eV": -1.04, "bader_charges_e": {"net_on_the_adsorbate's_atoms": 0.6, "at_its_closest_bonds_before_and_after": {"adsorbate Al (which had bonds to 3 N)": [2.46, 2.53], "surface O (which had bonds to 3 Ru)": [-0.93, -1.26], "adsorbate H (which had bonds to 1 C)": [-0.02, -0.09], "surface Ru": [-0.01, 0.01]}}, "dipole_of_the_free_adsorbate_debye": 0.0, "work_function_clean_and_covered_eV": [5.29, 4.13], "d_band_centre_of_the_clean_site_from_the_fermi_level_eV": {"Ru": -1.64}, "other_relaxed_structures": [{"binding": "Its Al is bonded to 1 O of the surface; 2 of its N are each bonded to 1 Ru of the surface.", "closest_bonds": ["adsorbate Al (which had bonds to 3 N) to surface O (which had bonds to 3 Ru), 1.79 Å", "adsorbate N (which had bonds to 2 C and 1 Al) to surface Ru (which had 1 O among its neighbours), 2.27 Å"], "energy_from_the_same_zero_eV": -3.16}], "structure": {"about": "In Å, from the slab's nearest atom, with z along the outward normal.", "cell_ang": [[10.788, 0.0, 0.0], [-5.394, 9.343, 0.0], [0.0, 0.0, 31.0]], "adsorbate": ["Al -0.01 0.00 1.81", "C -1.80 -2.08 2.71", "N -0.47 -1.72 2.25", "C 0.20 -2.79 1.64", "H -1.77 -2.95 3.37", "H -2.25 -1.25 3.25", "H -2.47 -2.34 1.86", "H 1.26 -2.60 1.46", "H -0.26 -3.06 0.58", "H 0.07 -3.75 2.16", "C -2.53 1.22 1.64", "N -1.27 1.27 2.24", "C -0.92 2.61 2.70", "H -2.54 1.76 0.58", "H -3.30 1.81 2.16", "H -2.89 0.21 1.46", "H -1.69 3.01 3.36", "H 0.02 2.58 3.25", "H -0.81 3.31 1.86", "C 2.70 -0.50 2.71", "N 1.72 0.47 2.25", "C 2.31 1.59 1.65", "H 2.20 -1.31 3.26", "H 3.43 -0.04 3.38", "H 3.26 -0.95 1.87", "H 1.62 2.41 1.47", "H 2.77 1.32 0.58", "H 3.21 1.95 2.16"], "nearest_atoms_of_the_slab": ["O 0.00 0.00 0.00", "Ru -0.01 -3.10 -1.32", "Ru 2.68 1.55 -1.32", "Ru -2.69 1.56 -1.32", "O -5.39 -0.01 -0.11", "O 2.69 4.67 -0.10", "O 2.70 -4.66 -0.11", "Ru -2.71 -3.02 -1.24", "Ru -1.27 3.85 -1.24", "Ru 3.97 -0.82 -1.24", "Ru -3.97 -0.83 -1.25", "Ru 1.26 3.86 -1.25", "Ru 2.70 -3.02 -1.25", "Ru -1.43 -0.82 -1.27", "Ru 1.43 -0.82 -1.27", "Ru 0.00 1.65 -1.27", "Ru -4.13 3.85 -1.24", "Ru -1.27 -5.49 -1.24", "Ru 5.39 1.65 -1.24"]}}, "as_the_other_functionals_relaxed_it": {"rev-vdW-DF2": {"lattice_longer_by_percent": 0.5, "bond_from_its_Al_to_O_ang": 1.83}, "vdW-DF2": {"lattice_longer_by_percent": 3.6, "binding": "Its Al is bonded to 1 O of the surface.", "bond_from_its_Al_to_O_ang": 1.86}}, "orbital_levels_from_the_vacuum_eV": {"about": "An empty level within 1.2 eV of the vacuum is left out.", "r²SCAN+rVV10": {"free_adsorbate": {"highest_filled": -4.85}}}, "runs_below": "They are those on the slab with its adsorbate, and any that ran out of memory. The references' had like inputs, and are left out with their warnings. The first steps were stopped after six on purpose, which the DFT code can call a failure.", "run_times": ["run in the DFT code that needed more memory, 2 runs: 45 to 756 s each on 8 vCPUs (AMD EPYC, Intel Xeon).", "relaxations with a learned potential, and not DFT (96 atoms): 21 s on one shared H100.", "search for poses with the learned potential PET-MAD-S 1.6.0 and D3 (96 atoms): 1,718 s on 16 vCPUs (AMD EPYC).", "r²SCAN+rVV10 first steps from several poses in the DFT code, 3 runs (96 atoms): 497 to 1,582 s each on 8 vCPUs (AMD EPYC, Intel Xeon).", "r²SCAN+rVV10 relaxation, 2 runs (96 atoms): 421 to 470 s each on 8 vCPUs (Intel Xeon).", "r²SCAN+rVV10 single point (96 atoms): 1,192 s on 16 vCPUs (Intel Xeon).", "r²SCAN+rVV10 single point (96 atoms): 860 s on 8 vCPUs (Intel Xeon).", "rev-vdW-DF2 relaxation (96 atoms): 283 s on 8 vCPUs (AMD EPYC).", "rev-vdW-DF2 single point (96 atoms): 137 s on 8 vCPUs (AMD EPYC).", "vdW-DF2 relaxation (96 atoms): 403 s on 8 vCPUs (Intel Xeon).", "vdW-DF2 single point (96 atoms): 224 s on 16 vCPUs (Intel Xeon)."]}